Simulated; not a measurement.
{"step": "CH2CH* → CH2C* + H*", "face": "Mo(321)", "about": "Part of a network of reactions for the thermal atomic layer deposition of Mo on itself. The slab was cut from the crystal at rev-vdW-DF2's lattice (a = 3.149 Å), and is 8.2 Å thick, with its lowest 45% of atoms held. It has narrow (110) terraces, between close-packed steps. In rev-vdW-DF2's tests of this slab with Cl, CO and an adatom, a finer k-mesh than the energies' moved an energy of adsorption by up to 0.02 eV (0.9%), a wider cell (where the site was the same) by 0.010 eV (0.5%), and more held layers by 0.007 eV (0.4%), where the percentages are of those energies' mean size.", "method": "Plane-wave PAW DFT in our DFT code. rev-vdW-DF2 made the structures and vibrations, from starts that learned potentials proposed, and r²SCAN+rVV10, optB88-vdW and RPBE are single points on those structures. optB88-vdW is close kin to rev-vdW-DF2, so their agreement shows little, and RPBE has no dispersion, so it binds large fragments too weakly. A star marks what is adsorbed. Each fragment is alone in its cell on a clean face, where a film that grows is crowded and rough. Energies are electronic, with no zero-point energy unless they say so. The slab is Mo66, with its lowest 30 atoms held, in a cell of 1.11 nm² by 22.5 Å, with a dipole correction. Its k-mesh is 2×2 shifted for structures and 3×3 for energies, which are extrapolated from a Gaussian smearing of 0.2 eV. Each energy had a search for lower electronic states. rev-vdW-DF2's also tested for a magnet, and the other methods have spin only where it found one. Wavenumbers are with the slab held still, so by the reduced mass the stretch of a bond to one of its atoms is too low, by up to about half where that atom is much the lighter. Reactants and products are each at their lowest found, and apart, from runs that aren't among those timed here. Atoms count as bonded within 1.22 times the sum of their covalent radii plus 0.1 Å, and hollows of different stacking aren't told apart.", "search": "The learned potential PET-MAD began 18 scans and 40 guesses with the bonds half made, and refined the lowest, which it also tried at 24 other places. Another learned potential climbed from 32 copies of the lowest tops. DFT tried 3 of the lowest paths, and a lower one may exist. Moves between sites and conformers are taken to be faster than the step. One calculator jumped between all these structures, which is the likely cause of any warning on its trajectory's energy.", "known_errors": ["Against 15 barriers of small molecules on Ru, Rh, Ir and NiAl, derived from measurements (three are those of functionals that match molecular beams, one of them RPBE), the mean absolute error was 0.41 eV (46% of the mean size) in rev-vdW-DF2, 0.50 (55%) in r²SCAN+rVV10, 0.35 (39%) in optB88-vdW and 0.16 (18%) in RPBE. On average rev-vdW-DF2 put the 7 from the gas 0.56 eV (77%) too low, the 5 splittings on the surface 0.29 eV (31%) too low and the 3 recombinations 0.28 eV (22%) too high. In rev-vdW-DF2, 29 differences between them of over 0.2 eV (0.87 on average) were 58% off, and 86% had the right sign. So rev-vdW-DF2 missed our pass mark (0.2 eV and 25%, with differences under 50% off and 85% right in sign). RPBE met it. Trends between faces are barely tested. No measured case had a halogen, a precursor or a large ligand, or was on Mo or a silicide.", "A random 162 steps were searched again on PET-MAD alone, about three times as hard and from another seed. In rev-vdW-DF2 its top was over 0.1 eV lower (about 14% of a typical barrier) in 24, and that much higher in 11. Only 10 of the lower ones were converged saddles that lead to the products, and those were at most 0.5 eV lower.", "As a test of the program alone, VASP made r²SCAN+rVV10 single points on the same structures for 1099 steps of smaller fragments without spin. Its barriers differed from our DFT code's by a mean 0.004 eV (0.6% of their mean size), and by at most 0.03."], "outcome": "The top is a saddle that was converged on DFT's forces, with a negative curvature along its mode. DFT relaxations from its two sides gave the structures before and after it. Those could stop at 0.05 eV/Å, so either may be a shelf and no true minimum.", "top_above_the_reactants_eV": {"rev-vdW-DF2": 0.39, "r²SCAN+rVV10": 0.41, "optB88-vdW": 0.4, "RPBE": 0.4, "range": "0.02 eV, 5% of their mean size (0.02 eV without RPBE)"}, "reaction_energy_eV": {"rev-vdW-DF2": -0.52, "r²SCAN+rVV10": -0.59, "optB88-vdW": -0.54, "RPBE": -0.56, "range": "0.07 eV, 13% of their mean size (0.07 eV without RPBE)", "signs": "agree"}, "rates": {"about": "By transition-state theory, at kT/h over the highest in free energy of the top and the two sides, with no tunnelling, diffusion or count of equivalent paths. Where two fragments meet, a constant is per site, and is to be multiplied by both coverages. The adsorbate's atoms vibrate harmonically on a rigid slab, with imaginary modes and those under 50 cm⁻¹ raised to that, which understates the entropy of what is loosely bound.", "°C": [200, 300, 400], "forward": {"rev-vdW-DF2_zero_point_change_to_the_top_eV": -0.12, "rev-vdW-DF2_prefactor_over_the_top_at_300_°C_per_s": "1.2e+13", "log10_rate_constant_per_s": {"rev-vdW-DF2": [10.1, 10.7, 11.1], "r²SCAN+rVV10": [9.8, 10.5, 10.9], "optB88-vdW": [10.0, 10.6, 11.0], "RPBE": [10.0, 10.6, 11.0], "range": [0.3, 0.2, 0.2], "range_without_RPBE": [0.3, 0.2, 0.2]}}, "backward": {"rev-vdW-DF2_zero_point_change_to_the_top_eV": -0.03, "rev-vdW-DF2_prefactor_over_the_top_at_300_°C_per_s": "7.9e+12", "log10_rate_constant_per_s": {"rev-vdW-DF2": [3.5, 5.2, 6.4], "r²SCAN+rVV10": [2.4, 4.3, 5.6], "optB88-vdW": [3.1, 4.9, 6.1], "RPBE": [2.9, 4.7, 5.9], "range": [1.1, 0.9, 0.8], "range_without_RPBE": [1.1, 0.9, 0.8]}}}, "in_rev-vdW-DF2": {"apart": {"CH2CH*": "C to 3 Mo (×2); H to 1 Mo (×2)", "CH2C*": "C to 3 Mo (×2); H to 1 Mo", "H*": "H to 2 Mo"}, "along_the_path": {"before": {"eV_against_the_top_on_the_structures_mesh": -0.39, "parting_C1–H2_Å": 1.16, "bonded": "C to 3 Mo (×2); H to 1 Mo (×2)"}, "top": {"eV_against_the_top_on_the_structures_mesh": 0.0, "parting_C1–H2_Å": 1.68, "bonded": "C to 3 Mo (×2); H to 1 Mo (×2)"}, "after": {"eV_against_the_top_on_the_structures_mesh": -0.87, "parting_C1–H2_Å": 2.83, "bonded": "C to 3 Mo (×2); H to 3 Mo; H to 1 Mo"}}, "at_the_top": {"bonds_to_the_slab_Å": {"C1–Mo(s)": [2.08, 2.16, 2.17], "H2–Mo(s)": [1.77], "C3–Mo(s)": [2.36, 2.46, 2.46], "H4–Mo(s)": [2.15]}, "own_bonds_Å": {"C1–C3": 1.47, "C3–H4": 1.14, "C3–H5": 1.12}, "bader_charge_e": -1.3, "bader_charges_e": {"C1": -0.73, "H2": -0.18, "C3": -0.38, "H4": -0.02, "H5": 0.01}, "work_function_eV": {"clean": 4.45, "with_it": 4.38}, "d_band_centre_of_the_bonded_atoms_when_clean_eV": -0.19, "largest_move_of_a_slab_atom_Å": 0.12, "wavenumbers_cm-1": "858i 276 321 358 392 476 528 639 955 1036 1108 1284 1703 2540 2723", "structure_Å": "C1 0.00 0.00 0.35; H2 -0.73 1.40 0.93; C3 -0.95 -0.97 0.90; H4 -0.43 -1.83 1.46; H5 -1.72 -0.52 1.58; Mo(s) -1.09 -0.60 -1.42; Mo(s) 1.82 -0.05 -0.66; Mo(s) -0.13 1.92 -0.65; Mo(s) -3.20 -1.39 0.02; Mo(s) -1.08 -3.26 -0.01"}}, "run_times": ["a search for a fragment's poses with the learned potential PET-MAD (71 atoms): 157 s on 16 vCPUs (Intel Xeon).", "a search for a step's saddles with the learned potential PET-MAD (71 atoms): 389 s on 16 vCPUs (Intel Xeon).", "rev-vdW-DF2 search for a saddle and its ends in our DFT code, with the learned potential PET-MAD choosing the steps (71 atoms): 473 s on 16 vCPUs (AMD EPYC).", "rev-vdW-DF2 relaxation of a slab in our DFT code (66 atoms): 29 s on 16 vCPUs (AMD EPYC).", "rev-vdW-DF2 single point on a slab in our DFT code, with a search for lower electronic states, 3 runs (66 to 71 atoms): 15 to 328 s each on 16 vCPUs (AMD EPYC).", "r²SCAN+rVV10 single point on a slab in our DFT code, with a search for lower electronic states, 2 runs (66 to 71 atoms): 109 to 211 s each on 16 vCPUs (AMD EPYC).", "optB88-vdW single point on a slab in our DFT code, with a search for lower electronic states, 2 runs (66 to 71 atoms): 31 to 43 s each on 16 vCPUs (AMD EPYC).", "RPBE single point on a slab in our DFT code, with a search for lower electronic states, 2 runs (66 to 71 atoms): 29 to 163 s each on 16 vCPUs (AMD EPYC, Intel Xeon).", "searches for saddles and their ends with a learned potential, and not DFT (71 atoms): 15 s on one shared H100.", "rev-vdW-DF2 force constants of an adsorbate by finite differences in our DFT code (71 atoms): 334 s on 16 vCPUs (AMD EPYC)."]}